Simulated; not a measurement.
{"formula": "AgVO2(IO3)2", "space_group": "Pccn", "property": "relaxed structure and ground state", "method": {"name": "LDA", "program": "dft", "in_general": "The crystal is relaxed with density functional theory in a plane-wave PAW code, using LDA, the local density approximation, with spin. DFT starts from a learned potential's guess (PET-MAD or PET-OMat) where that lies near the starting structure, and from the starting structure too where the guess goes far. A few collinear magnetic orders are tried wherever a moment survives, and the relaxation keeps the starting symmetry unless such an order lowers it. All this is at 0 K, for perfectly ordered crystals, without zero-point energy, spin–orbit coupling, a Hubbard U or long-range dispersion forces.", "caveats": ["Its PAW files were made for PBE, and in tests two programs' LDA formation energies typically differed by 0.01 eV per atom, and by 0.02 in oxides."]}, "values": {"volume_Å3_per_atom": 12.68, "density_g_per_cm3": 5.9, "formation_energy_eV_per_atom": -1.12, "band_gap_eV": 0.75, "least_direct_gap_eV": 0.76, "magnetic_order": "none"}, "structure": {"cell": {"a": 10.288, "b": 17.156, "c": 13.789}, "sites": [["Ag", "8e", 0.2381, 0.1388, 0.2432], ["Ag", "8e", 0.2562, 0.1339, 0.0079], ["V", "8e", 0.2316, 0.6089, 0.2404], ["V", "8e", 0.2388, 0.6126, 0.9959], ["I", "8e", -0.0173, 0.5054, 0.3792], ["I", "8e", -0.0012, 0.2162, 0.6237], ["I", "8e", 0.0079, 0.7146, 0.6256], ["I", "8e", 0.0287, 0.0169, 0.3732], ["O", "8e", 0.0692, 0.1179, 0.6216], ["O", "8e", 0.1008, 0.098, 0.1178], ["O", "8e", 0.1136, 0.1371, 0.878], ["O", "8e", 0.0971, 0.1145, 0.3789], ["O", "8e", 0.1048, 0.247, 0.7271], ["O", "8e", 0.1026, 0.6623, 0.7245], ["O", "8e", 0.1063, 0.2488, 0.0255], ["O", "8e", 0.1008, 0.5347, 0.2763], ["O", "8e", 0.1125, 0.5238, 0.4734], ["O", "8e", 0.1178, 0.6721, 0.5297], ["O", "8e", 0.1203, 0.6724, 0.0217], ["O", "8e", 0.1297, 0.5199, 0.9783], ["O", "8e", 0.139, 0.5127, 0.7739], ["O", "8e", 0.139, 0.6824, 0.2204], ["O", "8e", 0.2419, 0.629, 0.8735], ["O", "8e", 0.2475, 0.5674, 0.125]], "relaxed_in": "LDA", "starting_structure": "a measured one from the Crystallography Open Database", "before_relaxation": {"space_group": "Pccn", "cell": {"a": 10.709, "b": 17.599, "c": 14.286}, "sites": [["Ag", "8e", 0.2408, 0.135, 0.2419], ["Ag", "8e", 0.2472, 0.1305, 0.0127], ["V", "8e", 0.2363, 0.605, 0.2347], ["V", "8e", 0.2375, 0.6113, 0.9906], ["I", "8e", 0.0036, 0.5125, 0.3763], ["I", "8e", 0.014, 0.217, 0.6242], ["I", "8e", 0.0176, 0.7065, 0.6231], ["I", "8e", 0.0403, 0.0181, 0.3755], ["O", "8e", 0.0689, 0.1196, 0.6229], ["O", "8e", 0.0716, 0.1034, 0.1226], ["O", "8e", 0.1015, 0.1341, 0.8796], ["O", "8e", 0.1036, 0.1126, 0.3793], ["O", "8e", 0.107, 0.2466, 0.7253], ["O", "8e", 0.1085, 0.6657, 0.7213], ["O", "8e", 0.1101, 0.2498, 0.0274], ["O", "8e", 0.112, 0.5272, 0.2759], ["O", "8e", 0.1161, 0.5231, 0.4722], ["O", "8e", 0.1189, 0.6729, 0.5283], ["O", "8e", 0.1263, 0.6679, 0.024], ["O", "8e", 0.1288, 0.5194, 0.9771], ["O", "8e", 0.1345, 0.5142, 0.778], ["O", "8e", 0.1404, 0.674, 0.2209], ["O", "8e", 0.242, 0.6294, 0.8755], ["O", "8e", 0.2495, 0.5663, 0.1263]]}}, "measured": ["The calculation began from the structure of COD 7024505 (Sun et al., Dalton transactions (Cambridge, England : 2003), 2010, doi:10.1039/b917907k)."], "notes_on_the_results": {"notes": ["Relaxed AgVI₂O₈: space group Pccn, 192 atoms in the primitive cell, 12.68 Å³ per atom, 5.90 g/cm³", "Neighbours: Ag1 has 7 O at 2.34 to 2.82 Å. Ag2 has 7 O (6 at 2.29 to 2.52 and 1 at 2.92 Å) [1 more O at 3.12 Å]. V1 and V2 have 6 O at 1.60 to 2.18 Å [VO₆ octahedron, uneven bonds, angles 79 to 103°]. I1, I2 and I3 have 5 O (3 at 1.81 to 1.93 and 2 at 2.31 to 2.51 Å). I4 has 5 O (3 at 1.82 to 1.89 and 2 at 2.47 to 2.52 Å) [IO₃ trigonal pyramid]. O1, O3 and O4 have 1 I at 1.82 to 1.84 Å and 2 Ag at 2.31 to 2.62 Å. O2 has 1 I at 1.81 Å and 2 Ag at 2.29 and 2.34 Å. O5 and O7 have 2 I (1 at 1.85 to 1.87 and 1 at 2.40 to 2.46 Å) and 2 Ag at 2.40 to 2.52 Å. O6 and O10 have 1 I at 1.89 to 1.90 Å and 1 V at 1.85 to 1.95 Å (I–O–V 139 to 150°). O8 has 1 V at 1.92 Å and 2 I at 1.93 and 2.47 Å. O9 has 2 I at 1.89 and 2.31 Å and 1 V at 2.18 Å. O11 has 1 V at 1.63 Å and 1 I at 2.47 Å (V–O–I 113°). O12 has 1 I at 1.89 Å, 1 V at 1.96 Å (I–O–V 133°) and 1 Ag at 2.92 Å. O13 has 2 I at 1.85 and 2.47 Å, 1 V at 2.17 Å and 1 Ag at 2.82 Å. O14 has 1 V at 1.60 Å. O15 has 2 V at 1.71 and 1.89 Å (159° apart). O16 has 2 V at 1.75 and 1.94 Å (132° apart). The shortest Ag–Ag distance is 3.25 Å and V–V 3.37 Å.", "DFT ends in this structure both from the starting structure and from a learned potential's guess.", "Formation energy: −1.120 eV per atom, from fcc Ag (space group Fm-3m), bcc V (space group Im-3m), solid I₂ (space group Cmce) and O₂ molecules.", "Magnetism: no moments. No lower state came from starting with parallel or opposed spins.", "Band gap (LDA): 0.75 eV, indirect, from the zone-boundary point k = (0, 0.5, 0) to a point near k = (0.39, 0, 0). The least direct gap is 0.76 eV, at a point near k = (0.39, 0, 0). Here k is in the reciprocal axes of the conventional cell."]}, "run_times": {"this_calculation": ["The learned potential PET-OMat, first guess at the structure, which DFT may not use (192 atoms): 44 s on 4 vCPUs (AMD EPYC).", "LDA single point, 8 runs (192 atoms): from 48 s (8 k-points, light settings) to 6.6 min (32 k-points) on 16 vCPUs, summing to 26 min.", "LDA relaxation, 4 runs (192 atoms): from 86 s (12 k-points, 2 steps) to 2.9 min (4 k-points, 11 steps) on 16 vCPUs (AMD EPYC), summing to 9.4 min.", "LDA single point with band energies, 3 runs (192 atoms, 12 k-points): from 2.7 min (bands at 13 k-points) to 3.8 min (bands at 28 k-points) on 16 vCPUs, summing to 9.8 min.", "Together these used 12 vCPU-hours."]}}